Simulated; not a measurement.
{"material": "amorphous Y₅₈Ta₄₂ oxide", "family": "amorphous high-κ oxides", "design": {"base": "Ta", "second": "Y", "second_percent": 58, "third": null, "third_percent": 0, "fourth": null, "fourth_percent": 0, "nitrogen": 0}, "nominal_atomic_percent": {"O": 65.75, "Ta": 14.38, "Y": 19.86}, "method": "One cell of this glass, which learned potentials quenched from the melt and DFT then relaxed. One cell's values scatter about the glass's. Springs kept the hot anions from pairing. So fast a quench leaves more disorder than a real glass has, and the composition may really crystallise or unmix. VASP then calculated the cells in r²SCAN+rVV10 at one k-point, without spin. A cell counts as relaxed if no force is over 0.15 eV/Å. A learned potential proposes how the ions follow a strain or a field, and directions in which it slides are pinned. That can leave one cell's modulus a fifth too high. The moduli are Voigt's averages, an upper bound. Neighbours are counted within 1.32 times the cation's usual distance to its three nearest anions, and their means are over the cations. The mean bond length averages each kind of bond's median. The formation energy is from the elements' crystals and molecules, whose runs had their own cutoff and k-meshes, with no correction. The electrons' responses are plain r²SCAN's. The spectrum is of independent electrons on a finer mesh, with the empty bands raised by HSE06's shift. Tauc's line is fitted where α is 30,000 to 200,000 per cm, and no gap is given where it ends well below the cells' lowest transitions. The index is at 633 nm, from ε∞ in a finite field, with that spectrum's dispersion.", "check_against_measurements": {"summary": "Against measurements on dense films and bulk glasses of oxides and oxynitrides, this method's mean error, and its root-mean-square error in a change, were: density 1% low and 5% (45 cases); Young's modulus 18% low and 21% (29 cases); index 1% high and 3% (34 cases); dielectric constant κ 3% low and 37% (76 cases); Tauc gap 13% low and 23% (31 cases, and 1 with no value). Over amorphous materials of all sorts, they were 1% high and 2% for 50 bond lengths, and 1% high and 13% for 53 coordination numbers. No formation energy or thermal conductivity was compared.", "properties": {"density": {"bar": "met", "least_change_taken_as_resolved": "12%"}, "Young's modulus": {"bar": "missed, with an error in a change of 21% (23% among films), against a bar of 11% and 64% for predicting no change", "least_change_taken_as_resolved": "26%"}, "refractive index": {"bar": "missed, with an error in a change of 4.1% among films, against a bar of 3.5% and 19% for predicting no change", "least_change_taken_as_resolved": "7%"}, "dielectric constant κ": {"bar": "missed, with an error in a change of 37% (45% among films), against a bar of 15% and 90% for predicting no change", "least_change_taken_as_resolved": "57%"}, "Tauc gap": {"bar": "missed, with an error in a change of 23%, against a bar of 9% and 39% for predicting no change", "least_change_taken_as_resolved": "26%"}, "mean bond length": {"bar": "missed, with an error in a change of 2.7% among films, against a bar of 2% and 22% for predicting no change", "least_change_taken_as_resolved": "4%"}, "mean coordination number": {"bar": "missed, with an error in a change of 13% (15% among films), against a bar of 10% and 69% for predicting no change", "least_change_taken_as_resolved": "17%"}}}, "atoms_in_the_cell": {"O": 65, "Ta": 14, "Y": 20}, "density_g_per_cm3": 6.248, "youngs_modulus_gpa": 92.279, "mean_coordination": 6.147, "mean_bond_length_angstrom": 2.169, "formation_energy_ev_per_atom": -3.509, "bulk_modulus_gpa": 78.409, "shear_modulus_gpa": 35.387, "failures": [], "structure_from_the_learned_potential": {"cubic_cell_side_angstrom": 11.261, "positions_angstrom": {"O": [[6.028, 4.714, 11.084], [1.111, 7.549, 6.585], [9.294, 6.799, 2.135], [3.433, 8.115, 2.344], [7.052, 1.061, 0.586], [0.952, 2.404, 8.356], [0.183, 10.189, 5.689], [4.83, 1.415, 10.486], [8.769, 3.982, 10.605], [9.256, 9.525, 2.25], [10.43, 11.157, 7.91], [7.567, 4.674, 8.058], [0.737, 5.296, 1.581], [6.567, 7.536, 8.553], [6.861, 5.418, 2.589], [5.618, 9.66, 9.726], [9.134, 9.249, 5.104], [5.696, 7.757, 3.498], [3.627, 6.424, 10.548], [2.869, 3.395, 10.235], [11.204, 9.961, 10.354], [9.188, 4.082, 2.03], [6.321, 7.486, 0.569], [2.408, 0.297, 6.662], [3.113, 1.585, 1.515], [0.95, 7.882, 3.558], [4.458, 4.892, 8.546], [8.392, 3.518, 4.582], [9.669, 8.279, 7.572], [1.647, 2.934, 2.952], [7.557, 10.364, 7.552], [6.751, 2.284, 8.565], [8.351, 6.543, 4.787], [9.219, 0.565, 5.567], [3.864, 7.405, 6.296], [0.902, 10.779, 2.027], [5.828, 1.909, 5.587], [0.877, 7.688, 9.355], [8.617, 7.241, 10.5], [0.421, 3.34, 5.792], [10.135, 5.551, 7.454], [2.527, 9.262, 0.239], [0.409, 7.956, 1.166], [6.461, 8.03, 5.92], [1.323, 5.336, 8.1], [8.072, 9.819, 10.536], [3.485, 1.305, 4.222], [4.418, 10.208, 5.621], [5.688, 2.252, 2.617], [6.848, 10.543, 3.772], [4.854, 10.715, 1.51], [9.801, 2.947, 7.792], [10.562, 5.299, 3.953], [8.884, 1.449, 9.901], [0.544, 1.099, 4.164], [4.257, 5.518, 3.911], [11.183, 2.129, 0.347], [4.925, 0.308, 7.832], [9.356, 1.392, 2.888], [3.736, 2.571, 6.997], [3.737, 4.474, 1.274], [6.129, 5.378, 5.931], [2.96, 8.984, 8.377], [1.92, 0.071, 9.574], [2.565, 10.197, 3.64]], "Ta": [[0.183, 3.94, 7.496], [4.288, 4.705, 10.459], [1.755, 9.484, 9.867], [4.259, 0.887, 6.131], [5.191, 6.759, 5.126], [6.905, 8.343, 10.249], [9.228, 10.249, 6.718], [5.228, 1.167, 1.064], [11.143, 7.15, 7.829], [8.425, 5.084, 3.593], [8.347, 3.206, 8.961], [2.058, 0.861, 2.992], [1.801, 8.968, 2.088], [11.153, 6.533, 2.609]], "Y": [[11.037, 0.856, 9.795], [9.0, 2.197, 0.839], [3.035, 6.701, 8.317], [0.392, 0.988, 6.413], [5.711, 3.636, 7.152], [7.937, 5.615, 0.541], [7.445, 1.348, 4.153], [10.289, 10.716, 3.703], [10.739, 3.05, 3.684], [7.906, 6.591, 7.0], [7.876, 8.483, 3.614], [3.943, 3.44, 3.221], [2.153, 9.404, 5.855], [1.629, 3.44, 0.776], [4.845, 9.81, 3.442], [5.431, 9.318, 7.488], [6.832, 0.301, 9.623], [9.779, 8.812, 0.31], [4.788, 6.461, 1.823], [3.241, 1.631, 8.945]]}}, "structure_relaxed_by_dft": {"cubic_cell_side_angstrom": 11.246, "positions_angstrom": {"O": [[6.094, 4.567, 11.003], [1.125, 7.555, 6.606], [9.261, 6.809, 2.076], [3.398, 8.101, 2.387], [7.048, 1.031, 0.575], [0.932, 2.406, 8.345], [0.17, 10.189, 5.706], [4.827, 1.417, 10.453], [8.847, 3.99, 10.574], [9.258, 9.529, 2.224], [10.425, 11.152, 7.91], [7.571, 4.683, 8.053], [0.71, 5.228, 1.64], [6.53, 7.511, 8.517], [6.804, 5.404, 2.561], [5.612, 9.64, 9.705], [9.133, 9.245, 5.075], [5.676, 7.766, 3.49], [3.706, 6.411, 10.56], [2.877, 3.388, 10.219], [11.185, 9.961, 10.364], [9.128, 4.076, 2.041], [6.33, 7.439, 0.56], [2.396, 0.332, 6.663], [3.136, 1.592, 1.515], [0.869, 7.893, 3.567], [4.453, 4.878, 8.53], [8.282, 3.509, 4.611], [9.674, 8.276, 7.556], [1.692, 2.93, 2.957], [7.562, 10.335, 7.553], [6.743, 2.285, 8.543], [8.307, 6.551, 4.755], [9.211, 0.568, 5.563], [3.876, 7.403, 6.323], [0.905, 10.773, 2.011], [5.817, 1.923, 5.568], [0.884, 7.684, 9.383], [8.603, 7.201, 10.42], [0.415, 3.358, 5.758], [10.114, 5.544, 7.42], [2.522, 9.263, 0.27], [0.413, 7.898, 1.157], [6.471, 8.044, 5.893], [1.291, 5.351, 8.133], [8.067, 9.782, 10.513], [3.521, 1.257, 4.2], [4.398, 10.192, 5.623], [5.695, 2.23, 2.604], [6.83, 10.529, 3.778], [4.861, 10.673, 1.49], [9.775, 2.941, 7.746], [10.463, 5.301, 3.951], [8.869, 1.451, 9.891], [0.551, 1.114, 4.151], [4.247, 5.523, 3.921], [11.17, 2.129, 0.39], [4.932, 0.308, 7.816], [9.352, 1.418, 2.895], [3.735, 2.586, 6.967], [3.783, 4.459, 1.266], [6.142, 5.387, 5.919], [2.945, 8.987, 8.367], [1.924, 0.093, 9.598], [2.526, 10.18, 3.657]], "Ta": [[0.17, 3.948, 7.472], [4.328, 4.661, 10.45], [1.753, 9.484, 9.878], [4.254, 0.894, 6.116], [5.188, 6.768, 5.126], [6.893, 8.31, 10.22], [9.239, 10.221, 6.714], [5.218, 1.152, 1.047], [11.144, 7.125, 7.849], [8.353, 5.054, 3.605], [8.348, 3.204, 8.949], [2.06, 0.858, 2.987], [1.766, 8.952, 2.107], [11.095, 6.526, 2.604]], "Y": [[11.028, 0.864, 9.8], [8.976, 2.188, 0.841], [3.042, 6.69, 8.344], [0.361, 1.021, 6.402], [5.722, 3.641, 7.125], [7.929, 5.582, 0.521], [7.447, 1.343, 4.158], [10.277, 10.708, 3.698], [10.764, 3.09, 3.623], [7.908, 6.596, 6.987], [7.855, 8.49, 3.589], [3.975, 3.431, 3.232], [2.153, 9.413, 5.895], [1.646, 3.429, 0.771], [4.819, 9.817, 3.444], [5.423, 9.302, 7.471], [6.82, 0.299, 9.594], [9.76, 8.763, 0.296], [4.762, 6.477, 1.824], [3.233, 1.632, 8.91]]}}, "run_times": ["melt and quench on the learned potential PET-MAD-S 1.6 (with VASP's single points, to correct its pressure), 6 runs (99 to 100 atoms): 2,958 to 6,740 s each on 4 vCPUs (AMD EPYC, Intel Xeon).", "r²SCAN+rVV10 relaxation in VASP, 6 runs (99 to 100 atoms): 311 to 1,759 s each on 16 vCPUs (AMD EPYC, Intel Xeon).", "r²SCAN response to a field in VASP, 4 runs (99 to 100 atoms): 2,171 to 2,618 s each on 16 vCPUs (AMD EPYC).", "r²SCAN+rVV10 force constants in VASP, 4 runs (99 to 100 atoms): 474 to 884 s each on 16 vCPUs (AMD EPYC, Intel Xeon).", "r²SCAN+rVV10 elastic constants in VASP, 6 runs (99 to 100 atoms): 927 to 1,880 s each on 16 vCPUs (AMD EPYC, Intel Xeon).", "HSE06 levels in VASP, 4 runs (99 to 100 atoms): 253 to 448 s each on 16 vCPUs (AMD EPYC).", "r²SCAN optical spectrum in VASP, 4 runs (99 to 100 atoms): 838 to 1,504 s each on 16 vCPUs (AMD EPYC)."]}